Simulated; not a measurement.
{"formula": "SrCaMnSe3", "space_group": "Pnma", "property": "magnetic ground state among collinear orders", "method": {"name": "r²SCAN+rVV10", "program": "dft", "known_error": "On insulators without a U in our tests, it told rightly whether a magnet has a net moment or is an antiferromagnet in 124 of 135, missed measured ordered moments by 0.4 μB on average, and gave an order to 9 of 22 that really have none. Its competing phases and elements may have used any of our builds. Put on one zero, their energies agreed within 0.13 meV per atom in nine of ten, but about one magnetic run in fifty ended in another state."}, "notes": ["The moments are spins alone, and a site's is that within a sphere whose radius is about 0.4 of its atom's shortest bond.", "A label such as Se2 counts that element's sites, in the structure's order.", "Without a U, the gap in r²SCAN+rVV10 of a compound with moments on an open d shell can be several times too narrow."], "caution": "Some of these results are doubtful; see the notes after them.", "structure": {"cell": {"a": 8.653, "b": 4.142, "c": 17.124}, "sites": [["Sr", "4c", 0.2361, 0.25, 0.038], ["Ca", "4c", 0.0754, 0.25, 0.7811], ["Mn", "4c", 0.1235, 0.25, 0.3643], ["Se", "4c", 0.0196, 0.25, 0.599], ["Se", "4c", 0.1874, 0.25, 0.2235], ["Se", "4c", 0.3855, 0.25, 0.4213]], "relaxed_in": "r²SCAN+rVV10", "starting_structure": "a calculated one from the Open Quantum Materials Database"}, "values": {"magnetic_order": "antiferromagnetic", "kind_of_order_is_decided_in_this_method": true, "net_moment_μB_per_formula_unit": 0.0, "site_moments_μB": {"Mn": [4.11, -4.11], "Se2": [0.04, -0.04], "Se3": [0.04, -0.04]}, "list_of_orders": [{"order": "the ground state's order (spins opposed in all of the Mn–Mn pairs at 4.16 Å, half at 5.53 Å and none at 5.84 Å)", "energy_meV_per_magnetic_atom": -64}, {"order": "spins opposed in all of the Mn–Mn pairs at 4.16 Å, half at 5.53 Å and half at 5.84 Å", "energy_meV_per_magnetic_atom": -62}, {"order": "spins opposed in all of the Mn–Mn pairs at 4.16 Å, half at 5.53 Å and all at 5.84 Å", "energy_meV_per_magnetic_atom": -61}, {"order": "spins opposed in none of the Mn–Mn pairs at 4.16 Å, all at 5.53 Å and all at 5.84 Å", "energy_meV_per_magnetic_atom": -17.8}, {"order": "parallel spins", "energy_meV_per_magnetic_atom": 0}]}, "ground_state": {"method": "r²SCAN+rVV10", "program": "dft", "energy_above_hull_meV_per_atom": 69}, "notes_on_the_results": {"notes": ["By their coarse meshes of k-points, the list's energies can be several meV off.", "Spins are opposed in all of the Mn–Mn pairs at 4.14 Å and in half at 5.52 Å. The spins form (010) layers 2.1 Å apart, two up and two down.", "This is the lowest state found from ten collinear starts. The list's distances and energies, per Mn, are from rougher runs with fewer k-points, on the structure relaxed from parallel spins. With the two compared states relaxed and with the full k-points, this state lies 67 meV per Mn below parallel spins. The list leaves out further states, from −12.4 up."]}}